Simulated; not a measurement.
{"formula": "Tl2Cd2(SO4)3", "space_group": "P2_13", "property": "band gap under pressure", "method": {"name": "r²SCAN, from cells of slightly less and more volume with the shape and atoms relaxed, at 0 K", "program": "dft", "known_error": "In our tests of r²SCAN on nine mostly stiff crystals without moments, the gap's dE/d ln V was on average 1.0 eV from the measured one and its dE/dP 7 meV per GPa, though a soft crystal's error per GPa can be many times that."}, "notes": ["The slopes leave out spin–orbit coupling, which can change them.", "The remaining notes are on the crystal's structure and ground state.", "The gap in r²SCAN is typically 20 to 30% too narrow, by our tests.", "With spin–orbit coupling a gap in r²SCAN is usually too narrow, so it needn't be nearer the real one than the gap without."], "caution": "Some of these results are doubtful; see the notes after them.", "structure": {"cell": {"a": 10.408}, "sites": [["Tl", "4a", 0.0538, 0.0538, 0.0538], ["Tl", "4a", 0.8187, 0.8187, 0.8187], ["Cd", "4a", 0.3313, 0.3313, 0.3313], ["Cd", "4a", 0.5865, 0.5865, 0.5865], ["S", "12b", 0.0133, 0.2255, 0.3758], ["O", "12b", 0.0048, 0.5922, 0.1726], ["O", "12b", 0.0092, 0.0677, 0.7474], ["O", "12b", 0.0274, 0.8168, 0.2245], ["O", "12b", 0.0881, 0.851, 0.7463]], "relaxed_in": "r²SCAN", "starting_structure": "a measured one from the Crystallography Open Database"}, "values": {"gap_slope_with_pressure_meV_per_GPa": null, "gap_slope_with_log_volume_eV": null, "least_direct_gap_slope_with_log_volume_eV": null, "hydrostatic_bulk_modulus_GPa": null}, "ground_state": {"method": "r²SCAN", "program": "dft", "energy_above_hull_meV_per_atom": 0, "band_gap_eV": 5.0, "band_gap_with_spin_orbit_eV": 4.73, "magnetic_order": "none"}, "notes_on_the_results": {"notes": ["Under pressure the structure rearranges, with atoms moving by up to 0.18 Å, so the numbers that follow may be far off, and don't count as results. With 2% less and more volume (steps of 0.02 in ln V), and the shape and atoms relaxed, the pressure changes by +0.56 and −0.85 GPa, which is a bulk modulus of 35.1 GPa. The r²SCAN gap changes by +32 meV when squeezed and by −28 meV when stretched, so dE/d ln V is −1.49 eV and dE/dP is 42.6 meV per GPa. The least direct gap changes by +46 meV when squeezed and by −77 meV when stretched. Those make no single slope. The squeezed side alone gives a dE/d ln V of −2.28 eV and the stretched side −3.86, and neither counts as a result.", "Its elastic constants didn't settle whether the structure is mechanically stable, and these results are for it with its symmetry kept.", "The remaining notes are on the crystal's structure and ground state.", "The ground state's band edges weren't searched for again with spin–orbit coupling, so its gap with that may be too wide."]}, "run_times": {"this_property": ["r²SCAN relaxation in a fixed cell, 3 runs (76 atoms, 32 k-points): from 35 s (1 step) to 2.8 min (8 steps) on 16 vCPUs (Intel Xeon), summing to 5.1 min.", "r²SCAN single point with band energies, 3 runs (76 atoms, 3×3×3 k-mesh, bands at 27 k-points): 58 s to 1.8 min each on 16 vCPUs (Intel Xeon), summing to 4.0 min.", "Together these used 2.4 vCPU-hours."]}}